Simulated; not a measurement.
{"step": "Ru(tmm)(CO)2* → Ru(CO)2* + tmm*", "abbreviations": {"tmm": "trimethylenemethane, C4H6"}, "face": "Ru(0001)", "about": "Part of a network of reactions for the thermal atomic layer deposition of Ru on itself. The slab was cut from the crystal at rev-vdW-DF2's lattice (a = 2.711, c = 4.276 Å), and is 6.4 Å thick, with its lowest 50% of atoms held. In rev-vdW-DF2's tests of this slab with Cl, CO and an adatom, a finer k-mesh than the energies' moved an energy of adsorption by up to 0.01 eV (0.5%), a wider cell (where the site was the same) by 0.01 eV (0.6%), and more held layers by 0.07 eV (3.3%), where the percentages are of those energies' mean size.", "method": "Plane-wave PAW DFT in our DFT code. rev-vdW-DF2 made the structures and vibrations, from starts that learned potentials proposed, and r²SCAN+rVV10, optB88-vdW and RPBE are single points on those structures. optB88-vdW is close kin to rev-vdW-DF2, so their agreement shows little, and RPBE has no dispersion, so it binds large fragments too weakly. A star marks what is adsorbed. Each fragment is alone in its cell on a clean face, where a film that grows is crowded and rough. Energies are electronic, with no zero-point energy unless they say so. The slab is Ru64, with its lowest 32 atoms held, in a cell of 1.02 nm² by 25 Å, with a dipole correction. Its k-mesh is 2×2 shifted for structures and 3×3 shifted for energies, which are extrapolated from a Gaussian smearing of 0.2 eV. Each energy had a search for lower electronic states. rev-vdW-DF2's also tested for a magnet, and the other methods have spin only where it found one. Wavenumbers are with the slab held still, so by the reduced mass the stretch of a bond to one of its atoms is too low, by up to about half where that atom is much the lighter. Reactants and products are each at their lowest found, and apart, from runs that aren't among those timed here. Atoms count as bonded within 1.22 times the sum of their covalent radii plus 0.1 Å, and hollows of different stacking aren't told apart.", "search": "The learned potential PET-MAD began 32 scans, and refined the lowest, which it also tried at 24 other places. Another learned potential climbed from 32 copies of the lowest tops. DFT tried 2 of the lowest paths, and a lower one may exist. Moves between sites and conformers are taken to be faster than the step. One calculator jumped between all these structures, which is the likely cause of any warning on its trajectory's energy.", "known_errors": ["Against 15 barriers of small molecules on Ru, Rh, Ir and NiAl, derived from measurements (three are those of functionals that match molecular beams, one of them RPBE), the mean absolute error was 0.41 eV (46% of the mean size) in rev-vdW-DF2, 0.50 (55%) in r²SCAN+rVV10, 0.35 (39%) in optB88-vdW and 0.16 (18%) in RPBE. On average rev-vdW-DF2 put the 7 from the gas 0.56 eV (77%) too low, the 5 splittings on the surface 0.29 eV (31%) too low and the 3 recombinations 0.28 eV (22%) too high. In rev-vdW-DF2, 29 differences between them of over 0.2 eV (0.87 on average) were 58% off, and 86% had the right sign. So rev-vdW-DF2 missed our pass mark (0.2 eV and 25%, with differences under 50% off and 85% right in sign). RPBE met it. Trends between faces are barely tested. No measured case had a halogen, a precursor or a large ligand, or was on Mo or a silicide.", "In all 26 whole reactions that were checked against tabulated enthalpies (of metal halides, carbonyls and RuO₄), all four methods put the way from the gaseous precursor to the film too far uphill, by a mean 1.6 to 1.9 eV a molecule (47% to 57% of the mean size). Their spread doesn't show this error, and how it's shared among the steps is unknown.", "A random 162 steps were searched again on PET-MAD alone, about three times as hard and from another seed. In rev-vdW-DF2 its top was over 0.1 eV lower (about 14% of a typical barrier) in 24, and that much higher in 11. Only 10 of the lower ones were converged saddles that lead to the products, and those were at most 0.5 eV lower.", "As a test of the program alone, VASP made r²SCAN+rVV10 single points on the same structures for 1099 steps of smaller fragments without spin. Its barriers differed from our DFT code's by a mean 0.004 eV (0.6% of their mean size), and by at most 0.03."], "outcome": "The top is a saddle that was converged on DFT's forces, with a negative curvature along its mode. DFT relaxations from its two sides gave the structures before and after it. Those could stop at 0.05 eV/Å, so either may be a shelf and no true minimum.", "top_above_the_reactants_eV": {"rev-vdW-DF2": 0.55, "r²SCAN+rVV10": 0.51, "optB88-vdW": 0.65, "RPBE": 0.9, "range": "0.39 eV, 60% of their mean size (0.14 eV without RPBE)"}, "reaction_energy_eV": {"rev-vdW-DF2": -0.47, "r²SCAN+rVV10": -0.56, "optB88-vdW": -0.37, "RPBE": -0.1, "range": "0.46 eV, 123% of their mean size (0.19 eV without RPBE)", "signs": "agree"}, "rates": {"about": "By transition-state theory, at kT/h over the highest in free energy of the top and the two sides, with no tunnelling, diffusion or count of equivalent paths. Where two fragments meet, a constant is per site, and is to be multiplied by both coverages. The adsorbate's atoms vibrate harmonically on a rigid slab, with imaginary modes and those under 50 cm⁻¹ raised to that, which understates the entropy of what is loosely bound.", "°C": [200, 300, 400], "forward": {"rev-vdW-DF2_zero_point_change_to_the_top_eV": -0.07, "rev-vdW-DF2_prefactor_over_the_top_at_300_°C_per_s": "4.0e+12", "log10_rate_constant_per_s": {"rev-vdW-DF2": [7.5, 8.4, 9.1], "r²SCAN+rVV10": [7.9, 8.7, 9.3], "optB88-vdW": [6.4, 7.5, 8.3], "RPBE": [3.7, 5.3, 6.4], "range": [4.2, 3.4, 2.9], "range_without_RPBE": [1.5, 1.2, 1.0]}}, "backward": {"rev-vdW-DF2_zero_point_change_to_the_top_eV": -0.07, "rev-vdW-DF2_prefactor_over_the_top_at_300_°C_per_s": "1.9e+13", "log10_rate_constant_per_s": {"rev-vdW-DF2": [3.2, 5.0, 6.3], "r²SCAN+rVV10": [2.6, 4.5, 5.9], "optB88-vdW": [3.1, 4.9, 6.2], "RPBE": [3.3, 5.1, 6.4], "range": [0.7, 0.6, 0.5], "range_without_RPBE": [0.6, 0.5, 0.4]}}}, "in_rev-vdW-DF2": {"apart": {"Ru(tmm)(CO)2*": "Ru to 3 Ru; C to 2 Ru; H to 1 Ru; C to 1 Ru (×2)", "Ru(CO)2*": "Ru to 3 Ru; C to 2 Ru; O to 1 Ru; C to 3 Ru", "tmm*": "C to 1 Ru (×3)"}, "along_the_path": {"before": {"eV_against_the_top_on_the_structures_mesh": -0.07, "parting_Ru1–C9_Å": 2.41, "bonded": "Ru to 3 Ru; C to 2 Ru; C to 1 Ru (×3); C to 3 Ru; O to 1 Ru"}, "top": {"eV_against_the_top_on_the_structures_mesh": 0.0, "parting_Ru1–C9_Å": 3.35, "bonded": "Ru to 4 Ru; C to 2 Ru (×2); C to 1 Ru (×2); C to 3 Ru; O to 1 Ru"}, "after": {"eV_against_the_top_on_the_structures_mesh": -0.22, "parting_Ru1–C9_Å": 3.62, "bonded": "Ru to 3 Ru; C to 2 Ru (×2); C to 1 Ru (×3); C to 3 Ru; O to 1 Ru"}}, "at_the_top": {"bonds_to_the_slab_Å": {"Ru1–Ru(s)": [2.46, 2.58, 3.02, 3.08], "C2–Ru(s)": [2.26, 2.4], "C5–Ru(s)": [2.32], "C6–Ru(s)": [2.16], "C9–Ru(s)": [2.26, 2.44], "C14–Ru(s)": [2.1, 2.22, 2.33], "O15–Ru(s)": [2.25]}, "own_bonds_Å": {"C2–C5": 1.46, "C5–C6": 1.45, "C5–C9": 1.46, "Ru1–C12": 1.87, "C12–O13": 1.17, "Ru1–C14": 2.04, "C14–O15": 1.25}, "bader_charge_e": -1.12, "bader_charges_e": {"Ru1": 0.34, "C2": -0.24, "C5": -0.05, "C6": -0.15, "C9": -0.23, "C12": 0.79, "O13": -1.12, "C14": 0.36, "O15": -1.07}, "work_function_eV": {"clean": 5.3, "with_it": 4.75}, "d_band_centre_of_the_bonded_atoms_when_clean_eV": -1.46, "largest_move_of_a_slab_atom_Å": 0.19, "wavenumbers_cm-1": "24 48 98 107 109 125 151 156 170 231 274 282 299 330 364 386 396 408 421 427 485 566 602 632 695 830 886 929 951 979 986 995 1256 1292 1355 1372 1395 1412 1881 2706 2731 2899 2990 3028 3065", "structure_Å": "Ru1 0.00 0.00 2.06; C2 -1.52 4.49 1.99; H3 -2.06 3.71 2.52; H4 -2.04 5.48 2.13; C5 -0.07 4.56 2.13; C6 0.64 5.82 2.17; H7 1.66 5.78 2.57; H8 0.07 6.68 2.54; C9 0.64 3.29 2.02; H10 0.24 2.43 2.59; H11 1.75 3.36 2.17; C12 1.27 -1.16 2.80; O13 1.90 -1.95 3.38; C14 -1.93 -0.43 1.59; O15 -2.88 -1.00 2.19; Ru(s) -2.04 1.04 0.10; Ru(s) -0.71 -1.38 0.00; Ru(s) 0.69 1.04 -0.05; Ru(s) 1.95 -1.27 0.04; Ru(s) -0.67 3.44 0.18; Ru(s) -2.08 5.72 0.01; Ru(s) 0.68 5.78 0.01; Ru(s) 2.02 3.35 0.01; Ru(s) -3.43 -1.31 0.02"}}, "doubts": ["Some of these results are doubtful; see the notes after them."], "notes_on_the_results": {"doubts": ["Ru(CO)2* has a ligand that touches its Ru only by another atom than the usual C, which is 2.55 Å away.", "On a rigid slab the saddle has no imaginary mode, so its lowest one is left out of the rates."]}, "run_times": ["a search for a fragment's poses with the learned potential PET-MAD (79 atoms): 377 s on 16 vCPUs (AMD EPYC).", "a search for a step's saddles with the learned potential PET-MAD, 2 runs (79 atoms): 1,274 to 1,551 s each on 16 vCPUs (AMD EPYC).", "rev-vdW-DF2 search for a saddle and its ends in our DFT code, with the learned potential PET-MAD choosing the steps, 2 runs (79 atoms): 157 to 760 s each on 16 vCPUs (AMD EPYC).", "rev-vdW-DF2 relaxation of a slab in our DFT code (64 atoms): 29 s on 16 vCPUs (AMD EPYC).", "rev-vdW-DF2 single point on a slab in our DFT code, with a search for lower electronic states, 3 runs (64 to 79 atoms): 18 to 319 s each on 16 vCPUs (AMD EPYC).", "r²SCAN+rVV10 single point on a slab in our DFT code, with a search for lower electronic states, 2 runs (64 to 79 atoms): 115 to 136 s each on 16 vCPUs (AMD EPYC).", "optB88-vdW single point on a slab in our DFT code, with a search for lower electronic states, 2 runs (64 to 79 atoms): 35 to 52 s each on 16 vCPUs (AMD EPYC).", "RPBE single point on a slab in our DFT code, with a search for lower electronic states, 2 runs (64 to 79 atoms): 31 to 41 s each on 16 vCPUs (AMD EPYC).", "searches for saddles and their ends with a learned potential, and not DFT (79 atoms): 21 s on one shared H100.", "rev-vdW-DF2 force constants of an adsorbate by finite differences in our DFT code, 3 runs (79 atoms): 364 to 428 s each on 16 vCPUs (AMD EPYC)."]}